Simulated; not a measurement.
{"formula": "Co3CrO8", "space_group": "Cc", "property": "orbital make-up of the electronic states", "method": {"name": "r²SCAN+U (U = 2.3 eV on Co and 1 eV on Cr), with Löwdin's projections of the states", "program": "our DFT code", "known_error": "In our tests on eleven compounds of Cr to Ni, VASP's U, which acts on other orbitals than our DFT code's, gave the d states 1 to 9 points more of the valence edge, in one made the lowest empty state another band's, and moved the d states' centre up by up to 0.4 eV and the anion's p down by up to 0.6 in the five where those were compared, while another choice of orbitals often changes a share by 10 to 60% of itself."}, "notes": ["Our DFT code projects the states on free atoms' orbitals, made orthogonal by Löwdin's method, and our own script averages over energy, so counts and shares are approximate.", "A shell's centre is the mean energy of the middle 80% of its filled states, over all its element's atoms, and its marks are the means around their 10% and 90% points. Its count includes its share of the bonds, so a formally empty shell has one too.", "What a shell has below the lowest energy that is counted, as in the 2s bands of N, O and F, is left out, so its count can be short.", "Energies are from the valence-band top, and states are counted down to −12 eV. A shell may have gaps between its marks, so its centre is a mean and needn't be a level. Weight in a distant band can pull a mark far out, and the centre too.", "The U lowers the filled states of the shell that it acts on and raises the empty ones, so these figures depend on its size.", "The shares of the highest filled and the lowest empty state are means over any states that are degenerate with them. Those within 0.3 eV can differ, since a flatter band nearby can outweigh that state.", "The rest of the states lies in shells that aren't named, such as most elements' outer s, or in no orbital, as between the atoms. Most metals' empty p shells aren't projected on, so their neighbours' counts and shares take in part of that weight.", "The remaining notes are on the crystal's structure and ground state.", "In our tests on oxides, the gap in r²SCAN with a U missed measured ones by 0.5 eV on average, and was about as often too wide as too narrow.", "r²SCAN+U can choose the wrong magnetic order, or give one to a crystal that really has none.", "With a U, an order of the d orbitals can distort a crystal far more than it really does."], "caution": "The crystal's structure or ground state is in some doubt; see the notes after the results.", "values": {"filled_shells": {"Co 3d": {"electrons_per_atom": 6.9, "centre_eV": -3.7, "lower_mark_eV": -6.3, "upper_mark_eV": -1.1}, "Cr 3d": {"electrons_per_atom": 3.9, "centre_eV": -3.09, "lower_mark_eV": -6.0, "upper_mark_eV": -0.4}, "O 2p": {"electrons_per_atom": 4.8, "centre_eV": -3.4, "lower_mark_eV": -6.1, "upper_mark_eV": -0.9}}, "shares_within_0.3_eV_of_the_valence_band_top_percent": {"O 2p": 59, "Cr 3d": 25, "Co 3d": 14, "the rest": 2}, "shares_within_0.3_eV_of_the_conduction_band_bottom_percent": {"Cr 3d": 40, "O 2p": 32, "Co 3d": 25, "the rest": 3}, "shares_of_the_highest_filled_state_percent": {"O 2p": 60, "Cr 3d": 27, "Co 3d": 10, "the rest": 3}, "shares_of_the_lowest_empty_state_percent": {"Cr 3d": 47, "O 2p": 31, "Co 3d": 19, "the rest": 3}}, "structure": {"cell": {"a": 5.56, "b": 9.651, "c": 8.616, "beta": 90.52}, "sites": [["Co", "4a", 0, 0.0836, 0], ["Co", "4a", 0.0043, 0.4157, 0.4972], ["Co", "4a", 0.2508, 0.1678, 0.4997], ["Cr", "4a", 0.2507, 0.3322, 0.2197], ["O", "4a", 0.0013, 0.4145, 0.1078], ["O", "4a", 0.0037, 0.0831, 0.6066], ["O", "4a", 0.0286, 0.2579, 0.3731], ["O", "4a", 0.2479, 0.3348, 0.6092], ["O", "4a", 0.2491, 0.1664, 0.1087], ["O", "4a", 0.2528, 0.4806, 0.3727], ["O", "4a", 0.2536, 0.0012, 0.8907], ["O", "4a", 0.4713, 0.2597, 0.3764]], "relaxed_in": "r²SCAN+U (U = 2.3 eV on Co and 1 eV on Cr)", "starting_structure": "a calculated one from the Materials Project"}, "ground_state": {"method": "r²SCAN+U", "program": "our DFT code", "energy_above_hull_meV_per_atom": 200, "magnetic_order": "antiferromagnetic", "kind_of_order_is_decided_in_this_method": false}, "notes_on_the_results": {"notes": ["The remaining notes are on the crystal's structure and ground state.", "The crystal's relaxation began in space group P6_3mc with 24 atoms in the primitive cell, and didn't keep that symmetry.", "The magnetic order is undecided, since the lowest states are too close to rank with confidence.", "The magnetic order is in doubt, since the runs that ranked the orders may have filled the orbitals differently.", "The electrons with a U may settle in several states, and this is the lowest that a search found in this cell."]}, "run_times": {"this_property": ["Our DFT code, r²SCAN+U single point with density of states (24 atoms, 144 k-points, 1,008-point k-mesh for the density of states, spin-polarised): 10 min on 16 vCPUs (AMD EPYC)."]}}